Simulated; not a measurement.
{"formula": "Na3H2F", "space_group": "C2/c", "property": "relaxed structure and formation energy", "method": {"name": "r²SCAN", "program": "dft", "known_error": "On compounds other than oxides and halides in our tests, it missed measured formation enthalpies by 0.06 eV per atom and volumes by 1.6% on average. Its competing phases and elements may have used any of our builds. Put on one zero, their energies agreed within 0.13 meV per atom in nine of ten, but about one magnetic run in fifty ended in another state."}, "notes": ["A learned potential took the relaxation's first steps, and DFT finished it. No distortion of lower symmetry was looked for, except any that an order of spins or orbitals brings, so the crystal may be unstable against one.", "The hull is built from a list of measured and predicted phases of these elements, in the same method. Most of those were relaxed by a learned potential and then loosely by DFT, which in a few left the potential's cell as it was.", "The formation energy leaves out zero-point energy, which matters with so much hydrogen.", "A label such as Na1 counts that element's sites, in the structure's order.", "The formation energy is relative to bcc Na, H₂ molecules and F₂ molecules.", "Our list of phases has no other structure of this formula, so none was compared.", "The gap in r²SCAN is typically 20 to 30% too narrow, by our tests."], "structure": {"cell": {"a": 5.786, "b": 9.995, "c": 5.777, "beta": 109.65}, "sites": [["Na", "4c", 0.25, 0.25, 0], ["Na", "8f", 0.2431, 0.0809, 0.5029], ["H", "4e", 0, 0.2489, 0.25], ["H", "4e", 0, 0.5831, 0.25], ["F", "4e", 0, 0.9171, 0.25]], "relaxed_in": "r²SCAN", "before_relaxation": {"source": "a calculated one from the Alexandria database", "space_group": "C2/c", "cell": {"a": 5.861, "b": 10.127, "c": 5.853, "beta": 109.61}, "sites": [["Na", "4c", 0.25, 0.25, 0], ["Na", "8f", 0.2452, 0.0817, 0.5026], ["H", "4e", 0, 0.2492, 0.25], ["H", "4e", 0, 0.5832, 0.25], ["F", "4e", 0, 0.9171, 0.25]]}}, "values": {"formation_energy_eV_per_atom": -1.17, "energy_above_hull_meV_per_atom": 6, "cohesive_energy_eV_per_atom": 2.63, "band_gap_eV": 4.64, "gap_is_direct": false, "least_direct_gap_eV": 4.89, "density_g_per_cm3": 1.9, "volume_Å3_per_atom": 13.11, "magnetic_order": "none", "dimensions_of_bonding": 3, "is_polar": false, "nearest_neighbours_Å": {"Na–F": 2.32, "Na–H": 2.35}, "neighbours": {"Na1": "4 H at 2.36 Å and 2 F at 2.36 Å (F–Na–F 180°) [NaH₄F₂ octahedron]", "Na2": "2 F at 2.32 and 2.33 Å (F–Na–F 92°) and 4 H at 2.35 to 2.41 Å [NaF₂H₄ octahedron]", "H1": "6 Na (4 at 2.36 and 2 at 2.39 Å)", "H2": "6 Na (2 at 2.35, 2 at 2.36 and 2 at 2.41 Å)", "F": "6 Na (2 at 2.32, 2 at 2.33 and 2 at 2.36 Å)"}, "shortest_distances_of_other_pairs_Å": {"Na–Na": 3.24}, "lowest_mixture_of_other_formulas": [{"formula": "NaH", "space_group": "Fm-3m", "share_of_atoms": 0.667, "formation_energy_eV_per_atom": -0.288, "structure_is_from": "the Materials Project"}, {"formula": "NaF", "space_group": "Fm-3m", "share_of_atoms": 0.333, "formation_energy_eV_per_atom": -2.951, "structure_is_from": "the Materials Project"}], "energy_above_that_mixture_meV_per_atom": 6}, "notes_on_the_results": {"notes": ["Through its 4 H and 2 F, each Na shares edges with 12 Na, and corners with 6 Na (Na–F/H–Na 178 to 179°).", "The relaxed crystal is itself among the listed phases, one from Alexandria.", "No moments survive from a start with parallel spins.", "The band gap is indirect, from a point near k = (0, 0.38, 0) to a point near k = (0.71, 0.01, −0.24). The least direct gap lies at a point near k = (0.7, 0, −0.16). Here k is in the reciprocal axes of the conventional cell."]}, "run_times": {"relaxation_and_ground_state": ["The learned potential PET-MAD, first guess at the structure, which DFT may not use (12 atoms): 11 s on 4 vCPUs (AMD EPYC).", "r²SCAN single point, 2 runs (12 atoms): 12 s (252 k-points) and 13 s (63 k-points, spin-polarised) on 4 vCPUs (Intel Xeon).", "r²SCAN relaxation (12 atoms, 63 k-points, 6 steps): 12 s on 4 vCPUs (Intel Xeon).", "r²SCAN single point with band energies (12 atoms, 63 k-points, bands at 138 k-points): 5 s on 16 vCPUs (Intel Xeon).", "r²SCAN single point with band energies, 2 runs (12 atoms, 63 k-points): 16 s (bands at 34 k-points) and 18 s (bands at 44 k-points) on 4 vCPUs (Intel Xeon).", "Together these used 6.8 vCPU-minutes."]}}